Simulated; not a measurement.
{"formula": "Ca2Mg2GeSi", "space_group": "P4mm", "property": "point defect", "of": {"defect": "Mg vacancy"}, "method": {"name": "DD-RSH-CAM supercell at one k-point, with the atoms held where r²SCAN left them after a search in PBEsol, and corrected for its size", "program": "VASP 6.6.1, with our DFT code for the band gap and the permittivities, and pydefect 0.10.1 for the correction"}, "notes": ["Charges from +2 to −2 were calculated, in a supercell of 48 atoms whose images lie 11.4 Å apart. There, at one mean-value k-point, away from Γ, VASP relaxed 20 defect structures with PBEsol, and then, with r²SCAN, the best at each charge that the defect held. A relaxation stops, often at its first step in the second functional, once it is predicted to gain under 4 meV more in the first or 8 meV in the second, and that gain is counted. One that runs out of steps may have up to 50 meV left. The size correction (after Kumagai and Oba) uses a static permittivity of 23 to 27 by axis, from our DFT code's perturbation theory with r²SCAN. That functional gives this crystal a direct gap of only 0.32 eV, so the permittivity is a rough one, from a coarse k-mesh that avoids the points of high symmetry.", "At a charge of 0 or above, the vacancy's holes can bond the anions around it in many ways. So further starting structures brought those anions together, or moved one towards the empty site. The most promising new structures, if any, were also relaxed in r²SCAN, and count where it finds them clearly lower. A still lower one isn't ruled out.", "A shallow level's depth isn't the hybrid's own, since the model takes its mass and permittivity from the study in r²SCAN."], "caution": "Some of these results are doubtful; see the notes after them.", "structure": {"cell": {"a": 4.391, "c": 7.295}, "sites": [["Ca", "1a", 0, 0, 0], ["Ca", "1b", 0.5, 0.5, 0.3086], ["Mg", "2c", 0.5, 0, 0.6554], ["Ge", "1a", 0, 0, 0.4214], ["Si", "1b", 0.5, 0.5, 0.8853]], "relaxed_in": "r²SCAN", "starting_structure": "a calculated one from the Open Quantum Materials Database"}, "values": {"host_band_gap_eV": 0.39, "stable_charges": [0, -1, -2], "transition_levels": [{"charges": "0/-1", "above_valence_band_eV": 0.01, "below_conduction_band_eV": 0.38, "kind": "shallow acceptor"}, {"charges": "-1/-2", "above_valence_band_eV": 0.04, "below_conduction_band_eV": 0.34, "kind": "shallow acceptor"}]}, "ground_state": {"method": "r²SCAN", "program": "our DFT code", "energy_above_hull_meV_per_atom": 24, "magnetic_order": "none"}, "notes_on_the_results": {"notes": ["Those differ slightly, which adds to the error of any difference between the runs, and can by itself fail a check.", "VASP then ran DD-RSH-CAM on two of the defect's structures and on the perfect cell, with the atoms held. Those are the states that were stable in r²SCAN or might become so, and the hybrid hasn't tested any other charge. The valence-band top is the perfect cell's highest level, moved by r²SCAN's step from its k-point to the true top, and the gap of 0.4 eV is DD-RSH-CAM's by our DFT code. DD-RSH-CAM's share of exact exchange falls from 100% at short range to 6% at long range, which is the inverse of the crystal's electronic permittivity, and is half way between at 0.4 Å.", "As the Fermi level rises through the gap, the defect's charge goes from 0 to −1, then −2. (0/−1) is shallow: no deeper state of its hole was found, and a hydrogen-like model with a calculated band mass of 0.52 free-electron masses binds it by roughly 0.011 eV. (−1/−2) is shallow: no deeper state of its hole was found, and a hydrogen-like model with a calculated band mass of 0.52 free-electron masses binds it by roughly 0.044 eV. No positive state was found to be stable in the gap.", "Counting from the valence-band top, the study from r²SCAN's energies, in HSE06's gap of 0.5 eV, has (0/−1) shallow, about 0.011 eV from the valence-band top by a hydrogen-like model; (−1/−2) shallow, about 0.044 eV from the valence-band top by a hydrogen-like model.", "At a charge of −2, its 2 nearest Si (at first 2.76 Å away) move about 0.1 Å outwards, its 2 nearest Ge (at first 2.78 Å away) move about 0.1 Å outwards, its 4 nearest Mg (at first 3.10 Å away) move about 0.1 Å inwards, and its 4 nearest Ca (at first 3.34 Å away) move about 0.15 Å inwards.", "In DD-RSH-CAM some of the charge is in a band at a charge of −1, so that state is left out.", "These further numbers aren't settled. A state at a charge of −1 isn't counted, since some of the charge is in a band. If it is counted, then by DD-RSH-CAM's own states, at −1 and −2, (−1/−2) lies 0.10 eV inside the valence band. The energy of so spread a hole depends on the cell. At its one k-point, the perfect crystal's highest filled level lies 0.60 eV below the valence-band top, and the hole gains up to 0.12 eV by exchange with itself.", "The remaining notes are on the crystal's structure and ground state.", "In r²SCAN, a gap as narrow as this crystal's is often half the real one, or less."], "on_the_method": {"known_error": "This sort of defect wasn't checked systematically, but donors' levels deeper than 0.1 eV were 0.4 eV from measured ones on average, and anion vacancies' 0.2 eV."}}, "run_times": {"this_property": ["Our DFT code, r²SCAN DFPT permittivity and Born charges with their ground state (6 atoms, 294 k-points, further k-points of its own for the field's response): 96 s on 16 vCPUs (Intel Xeon).", "Our DFT code, RPA@r²SCAN dielectric matrix at one q-point with its ground state (6 atoms, 4 k-points, 1,262 empty bands, 150 eV screening cutoff): 27 s on 16 vCPUs (Intel Xeon).", "Our DFT code, DD-RSH-CAM single point (6 atoms, 108 k-points): 36 s on 16 vCPUs (Intel Xeon).", "Our DFT code, DD-RSH-CAM's screened stand-in single point with band energies, 6 runs (6 atoms, 108 k-points): from 57 s (bands at 3 k-points) to 2.0 min (bands at 4 k-points) on 16 vCPUs (Intel Xeon), summing to 7.7 min.", "Our DFT code, r²SCAN single point (6 atoms, 64 k-points): 7 s on 4 vCPUs (Intel Xeon).", "Our DFT code, HSE06 single point with band energies, 6 runs (6 atoms, 108 k-points): from 31 s (bands at 4 k-points) to 97 s (bands at 6 k-points) on 16 vCPUs, summing to 6.1 min.", "Our DFT code, r²SCAN single point with band energies (6 atoms, 128 k-points, bands at 4 k-points): 9 s on 4 vCPUs (Intel Xeon).", "Our DFT code, r²SCAN DFPT permittivity and Born charges with their ground state (6 atoms, 75 k-points): 3.2 min on 4 vCPUs (Intel Xeon).", "Our DFT code, r²SCAN DFPT Γ-point phonons with their ground state (6 atoms, 75 k-points): 10 min on 4 vCPUs (Intel Xeon).", "pydefect, finite-size charge corrections, 17 runs: 2 to 3 s each on 4 vCPUs (AMD EPYC), summing to 35 s.", "Its runs, timed or not, include those on the perfect crystal, and the semilocal search for the defect's structures."]}}